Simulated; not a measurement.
{"formula": "Cs2ScTe3", "space_group": "Cmcm", "property": "plasma frequency and Fermi velocity", "method": {"name": "r²SCAN+rVV10", "program": "The DFT code and BoltzTraP2 26.3.1", "known_error": "In our tests on 28 metals, its plasma frequencies missed the measured ones by 13% in the median and were mostly too high, most of all in the magnets Fe and FeSn, at 1.7 and 2.6 times the measured."}, "notes": ["BoltzTraP2 interpolated the bands from 497 irreducible k-points. The sums over the Fermi surface are at 300 K, without spin–orbit coupling. The plasma frequency is Drude's, unscreened. All electrons are taken to have one mean free path λ, which isn't calculated. Correlations that make electrons heavier are left out."], "caution": "Some of these results are doubtful; see the notes after them.", "structure": {"cell": {"a": 14.375, "b": 10.712, "c": 6.677}, "sites": [["Cs", "8g", 0.1445, 0.1625, 0.25], ["Sc", "4c", 0, 0.5996, 0.25], ["Te", "4c", 0, 0.8515, 0.25], ["Te", "8e", 0.3539, 0, 0]], "relaxed_in": "r²SCAN+rVV10", "starting_structure": "a calculated one from the Open Quantum Materials Database"}, "values": {"plasma_frequency_eV": 2.76, "rms_fermi_velocity_1e5_m_per_s": 11.6, "resistivity_times_mean_free_path_1e-16_ohm_m2": 74.5, "lowest_plasma_frequency_eV": 0.01, "highest_plasma_frequency_eV": 4.77, "resistivity_times_mean_free_path_along_best_axis_1e-16_ohm_m2": 24.8, "resistivity_times_mean_free_path_along_worst_axis_1e-16_ohm_m2": null}, "ground_state": {"method": "r²SCAN+rVV10", "program": "dft", "energy_above_hull_meV_per_atom": 44, "magnetic_order": "none"}, "notes_on_the_results": {"notes": ["The plasma frequency is 4.77 eV along c, 0.08 along b and 0.01 along a, with a root mean square of 2.76. On their own k-mesh, these sums have 0.093 states per eV and atom at the Fermi level.", "The resistivity times λ is 24.8 × 10⁻¹⁶ Ω m² along c, 87000 along b and over 100000 along a, with a harmonic mean of 74.5. A product of over 999 isn't given as a value, since it is only rough, and the k-mesh's noise can make it far too low.", "A plasma frequency under 0.2 eV may be mostly the k-mesh's noise.", "Its free electrons move almost only along one direction. Such a metal often opens a gap by a Peierls distortion, which needs a larger cell or less symmetry than the relaxation allows."]}, "run_times": {"this_property": ["r²SCAN+rVV10 single point with band energies, 7 runs (12 atoms, 90 k-points): from 23 s (bands at 80 k-points) to 90 s (bands at 497 k-points) on 16 vCPUs, summing to 5.2 min.", "BoltzTraP2, band interpolation and Boltzmann transport, 4 runs (12 atoms, 2 bands): from 3 s (39 irreducible k-points) to 3 s (497 irreducible k-points) on 4 vCPUs (AMD EPYC), summing to 12 s.", "Together these used 84 vCPU-minutes."]}}